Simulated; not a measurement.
{"formula": "NpAmO3", "space_group": "Pnma", "property": "magnetic ground state among collinear orders", "method": {"name": "r²SCAN+U (U = 1 eV on Np)", "program": "dft", "known_error": "Our tests don't give its error for the magnetic order of a compound of Np or Pu, and it can choose the wrong order, or give one to a crystal that really has none."}, "notes": ["The moments are spins alone, and a site's is that within a sphere whose radius is about 0.4 of its atom's shortest bond.", "A label such as O1 counts that element's sites, in the structure's order.", "The values with spin–orbit coupling rest on a further run, with no atom moved and the spins started along c. All the others leave it out. A small change in an actinide's spin doesn't show that the coupling matters little.", "Nearly all the compounds of Am from which the hull is built are copies of like elements' compounds, so a missing competing phase is likelier than usual.", "A partly filled 5f shell has several states in r²SCAN, and a calculation can end in one that is up to 0.1 eV per atom above the lowest, with another gap and another ranking of the magnetic orders. In our tests against measurement, r²SCAN bound trivalent americium too weakly, by about 0.8 eV for each Am atom, and tetravalent by 0.4. So it can make americium divalent where it really isn't.", "The moments on neptunium and americium are the spins alone, without the orbital moment, which opposes the spin and is usually as large or larger. The real moments on neptunium and americium, and their order, may be quite different, or they may vanish.", "r²SCAN puts the filled 5f levels of americium too high and the empty ones too low, so the real gap may be much wider than r²SCAN's, as it was by 1.5 to 2 eV in our tests of three dioxides.", "With spin–orbit coupling a gap in r²SCAN+U is usually too narrow, so it needn't be nearer the real one than the gap without."], "caution": "Some of these results are doubtful; see the notes after them.", "values": {"magnetic_order": "ferromagnetic", "kind_of_order_is_decided_in_this_method": true, "net_moment_μB_per_formula_unit": 10.0, "magnetisation_T": 1.48, "site_moments_μB": {"Np": 2.81, "Am": 5.97, "O1": -0.05, "O2": -0.05}, "with_spin_orbit": {"sizes_of_spin_moments_μB": {"Np": 2.69, "Am": 5.78}, "net_spin_moment_μB_per_formula_unit": 9.72}, "without_it_on_the_same_k_points": {"sizes_of_spin_moments_μB": {"Np": 2.81, "Am": 5.97}, "net_spin_moment_μB_per_formula_unit": 10.0}, "list_of_orders": [{"order": "parallel spins", "energy_meV_per_magnetic_atom": 0}, {"order": "spins opposed in 1/4 of the Am–Np pairs at 3.50 Å, 1/4 at 3.58 Å, none of the Np–Np pairs at 4.28 Å, half at 4.30 Å and half of the Am–Am pairs at 5.77 Å", "energy_meV_per_magnetic_atom": 19.6}, {"order": "spins opposed in half of the Am–Np pairs at 3.50 Å, none at 3.58 Å, half of the Np–Np pairs at 4.28 Å, none at 4.30 Å and half of the Am–Am pairs at 5.77 Å", "energy_meV_per_magnetic_atom": 21}, {"order": "spins opposed in all of the Am–Np pairs at 3.50 Å, none at 3.58 Å, all of the Np–Np pairs at 4.28 Å, none at 4.30 Å and all of the Am–Am pairs at 5.77 Å", "energy_meV_per_magnetic_atom": 37}, {"order": "Am opposed to Np (spins opposed in all of the Am–Np pairs at 3.50 Å, all at 3.58 Å, none of the Np–Np pairs at 4.28 Å, none at 4.30 Å and none of the Am–Am pairs at 5.77 Å)", "energy_meV_per_magnetic_atom": 73}]}, "structure": {"cell": {"a": 6.142, "b": 8.595, "c": 5.95}, "sites": [["Np", "4a", 0, 0, 0], ["Am", "4c", 0.0511, 0.25, 0.4794], ["O", "4c", 0.4474, 0.25, 0.629], ["O", "8d", 0.1993, 0.5705, 0.6975]], "relaxed_in": "r²SCAN+U (U = 1 eV on Np)", "starting_structure": "a guess, made by putting other elements into another crystal's structure, with its cell estimated from like compounds, by learned potentials and a fit to DFT's volumes"}, "ground_state": {"method": "r²SCAN+U", "program": "dft", "energy_above_hull_meV_per_atom": 22}, "notes_on_the_results": {"notes": ["By their coarse meshes of k-points, the list's energies can be several meV off.", "The pairs that O bridges at over 140° are Np–O–Np at 4.28 Å (141°); and Am–O–Am at 5.77 Å (154°).", "This is the lowest state found from 14 collinear starts. The list's distances and energies, per Np or Am atom, are from rougher runs with fewer k-points, on the structure relaxed from parallel spins. With the two compared states relaxed and with the full k-points, the best other state lies 18.2 meV per Np or Am atom higher. The list leaves out further states, from +27 up.", "The electrons with a U may settle in several states, and this is the lowest that a search found in this cell."]}}